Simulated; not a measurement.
{"formula": "RhPd5In2", "space_group": "Pbam", "property": "optical response and colour of a metal", "method": {"name": "r²SCAN", "program": "dft", "known_error": "In our tests on 21 metals, its reflectance near 633 nm missed the measured one by 4 percentage points in the median, but by 19 to 28 in copper, TiN and AuAl₂, and in an earlier test by 38 in VN."}, "notes": ["The spectrum is that of independent particles, without local fields or spin–orbit coupling. The free electrons' damping isn't calculated, but taken as 0.1 eV. The transitions between bands are smeared by 0.1 eV, and their lifetimes, which would smooth peaks and dips, are left out.", "A reflectance is a flat surface's at normal incidence, and the colour is that of its mirror reflection in daylight. They and ε are means over polarisations. The film is free-standing and has that mean ε, and the sunlight is AM1.5G. The sphere is far smaller than the wavelength, and a value for a range is a mean over photon energy.", "The lowest plasmon is taken as the first energy at which ε₁ rises through zero with an ε₂ under 2, or under 5 if that zero is sharp."], "values": {"unscreened_plasma_energy_of_free_electrons_eV": 3.83, "least_unscreened_plasma_energy_over_polarisations_eV": 3.57, "polarisation_of_plasmon_and_onset": "along a", "lowest_plasmon_eV": null, "interband_onset_eV": null, "reflectance_percent": {"450 nm": 58, "550 nm": 66, "633 nm": 67, "650 nm": 67}, "permittivity_at_633_nm": {"ε1": -12, "ε2": 26}, "interband_ε2": {"0.5 eV": 85, "0.75 eV": 44, "1 eV": 33, "1.25 eV": 28, "1.5 eV": 29, "2 eV": 24, "3 eV": 11, "5 eV": 5.6}, "plasmonic_quality_−ε1/ε2_at_633_nm": 0.45, "colour_CIELAB": {"L*": 85, "a*": -1, "b*": 6, "C*": 6}, "sunlight_absorbed_by_an_opaque_piece_percent": 34, "daylight_through_a_10_nm_film_percent": 21, "width_of_hyperbolic_range_eV": 0.0, "absorption_of_a_small_sphere_in_water_um2_per_um3": {"400 to 700 nm": 16, "700 to 1350 nm": 4.5}, "mean_interband_ε2_from_800_to_2500_nm": 39}, "structure": {"cell": {"a": 5.664, "b": 11.343, "c": 3.944}, "sites": [["Rh", "2a", 0, 0, 0], ["Pd", "2c", 0, 0.5, 0], ["Pd", "4g", 0.0009, 0.2497, 0], ["Pd", "4h", 0.2473, 0.1234, 0.5], ["In", "4h", 0.2493, 0.8752, 0.5]], "relaxed_in": "r²SCAN", "starting_structure": "a calculated one from the Alexandria database"}, "ground_state": {"method": "r²SCAN", "program": "dft", "energy_above_hull_meV_per_atom": 76, "magnetic_order": "none"}, "notes_on_the_results": {"notes": ["The free electrons' plasma energy is 3.83 eV (4.0 along a, 3.9 along b and 3.6 along c). The plasmon is given for light polarised along a, where the crystal conducts best. That polarisation's ε₁ first rises through zero at 1.42 eV, but with an ε₂ of 27 that is too damped to count as a plasmon. That polarisation has no plasmon up to 24 eV.", "Up to 8 eV, the mean ε₂ of the transitions between bands has a local peak of 8.5 at 4.5 eV. For light polarised along a, the ε₂ of the transitions between bands is already over 1 at 0.3 eV, the lowest energy that is looked at, so no onset is given.", "At 633 nm, depending on the polarisation, it reflects 65% along a, 67% along b and 70% along c, a contrast of 4 points by the unrounded values.", "Between 0.5 and 5 eV, a small sphere of it in water absorbs with its most prominent peak at 4.00 eV, where its cross-section for each volume is 68 μm² per μm³ and ε is −1.8 + 5.7i for the polarisation that absorbs most. By 5 eV that cross-section has risen further, to 93. The sphere's plasmon needs ε₁ near −3.5 and a small ε₂.", "From 6.69 eV to 7.21 eV, ε₁ is negative for one polarisation and positive for another, and that is the widest of several such stretches. But to count as hyperbolic it has to be larger in size than ε₂ in both, and no such range is 0.05 eV wide. Within that stretch it comes nearest at 6.93 eV, where ε is 0.13 + 3.7i along a, 0.06 + 3.6i along b and −0.13 + 3.7i along c."]}, "run_times": {"this_property": ["r²SCAN single point with independent-particle optics (16 atoms, 240 k-points, 120-point k-mesh for the optics, 273 bands, k·p interpolation between the k-points): 7.4 min on 4 vCPUs (Intel Xeon)."]}}